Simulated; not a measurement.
{"formula": "CdZn7Se8", "space_group": "F-43m", "property": "surface energy and band edges", "of": {"face": "(3 3 1)", "terminations": ["CdZn3, with Se at 0.22 Å beneath it as cut", "4 Se, with 4 Zn at 0.35 Å beneath it as cut"]}, "method": {"name": "r²SCAN on a slab", "program": "dft"}, "notes": ["The cut breaks 7.7 Zn–Se (2.45 to 2.48 Å) and 0.7 Cd–Se (2.60 Å) bonds per nm², for the two new faces together.", "The slab's two sides differ, so its energy and stress are their means, and any pair of numbers is in the order of the terminations.", "The slab is bare and stoichiometric. A learned potential (PET-OMat) chose its cut.", "The remaining notes are on the crystal's structure and ground state.", "The gap in r²SCAN is typically 20 to 30% too narrow, by our tests."], "caution": "Some of these results are doubtful; see the notes after them.", "values": {"mean_surface_energy_J_per_m2": null, "ionisation_energy_eV": null, "electron_affinity_eV": null}, "structure": {"cell": {"a": 11.452}, "sites": [["Cd", "4a", 0, 0, 0], ["Zn", "4b", 0.5, 0.5, 0.5], ["Zn", "24g", 0.0007, 0.25, 0.25], ["Se", "16e", 0.3749, 0.3749, 0.3749], ["Se", "16e", 0.8692, 0.8692, 0.8692]], "relaxed_in": "r²SCAN", "starting_structure": "an ordered model of a disordered alloy, made by putting other elements into a structure from the Materials Project or the Crystallography Open Database and relaxing it with the learned potential PET-OMat", "slab": {"atoms": 96, "thickness_A": 15.8, "surface_cell": {"a": 8.1, "b": 18.11, "gamma": 77.1}}}, "ground_state": {"method": "r²SCAN", "program": "dft", "energy_above_hull_meV_per_atom": 12, "magnetic_order": "none"}, "notes_on_the_results": {"notes": ["As cut, the slab seems to have an electric field inside, from a polar cut or from charge that passes between its sides, and it wasn't relaxed. Another termination of this face needn't have one. Such a field tilts a slab's levels, and makes its energy depend on its thickness. So its figures are unreliable, and none is given as a value."], "on_the_method": {"known_error": "None applies, since it gives no value."}}, "run_times": {"this_property": ["The learned potential PET-OMat, first guess at the structure, which DFT may not use (16 atoms): 12 s on 4 vCPUs (Intel Xeon).", "The learned potential PET-OMat, screening and relaxations of candidate slabs, 4 runs (at most 128 atoms): from 38 s (1 face) to 3.4 min (7 faces) on 16 vCPUs, summing to 8.9 min.", "r²SCAN single point, 17 runs: from 20 s (48 atoms, 9 k-points, cell with vacuum) to 7.7 min (96 atoms, 21 k-points, cell with vacuum) on 16 vCPUs, summing to 46 min.", "r²SCAN single point, 7 runs: from 12 s (16 atoms, 40 k-points) to 95 s (48 atoms, 6 k-points, cell with vacuum) on 4 vCPUs, summing to 4.1 min.", "r²SCAN relaxation in a fixed cell, 6 runs (4 k-points, cell with vacuum): from 12 s (32 atoms, 4 steps) to 2.3 min (96 atoms, 5 steps) on 16 vCPUs, summing to 5.9 min.", "r²SCAN single point with band energies, 3 runs (cell with vacuum): from 33 s (48 atoms, 9 k-points, bands at 11 k-points) to 4.5 min (96 atoms, 4 k-points, bands at 14 k-points) on 16 vCPUs (AMD EPYC), summing to 8.3 min.", "r²SCAN single point with band energies (16 atoms, 3×3×3 k-mesh, bands at 1 k-point): 8 s on 4 vCPUs (AMD EPYC).", "HSE06 single point (16 atoms, 3×3×3 k-mesh): 20 s on 16 vCPUs (AMD EPYC).", "HSE06 single point, 2 runs (4 k-points, cell with vacuum): 7.2 min (32 atoms) and 54 min (48 atoms) on 16 vCPUs (AMD EPYC).", "HSE06 single point (64 atoms, 2 k-points, cell with vacuum): 32 min on 32 vCPUs (Intel Xeon).", "Together these used 52 vCPU-hours.", "These runs were for 6 cuts of its faces together."]}}